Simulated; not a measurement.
{"formula": "NbTe3O9", "space_group": "Cc", "property": "refractive index and optical absorption", "method": {"name": "r²SCAN by independent particles, moved to HSE06's gap, without excitons, local fields, phonons or spin–orbit coupling", "program": "dft", "known_error": "We have no test on magnets, and in our tests on 54 other crystals with direct gaps over 1.2 eV, it missed the refractive index measured below the gap by 3% on average."}, "notes": ["The onsets share the error of HSE06's gap. We have no test on such magnets, and in our tests on 44 magnetic insulators of 3d metals HSE06 missed the measured gap by 0.7 eV on average.", "Coordinates of k are in the reciprocal axes of the conventional cell.", "The remaining notes are on the crystal's structure and ground state.", "r²SCAN can choose the wrong magnetic order, or give one to a crystal that really has none."], "caution": "Some of these results are doubtful; see the notes after them.", "values": {"refractive_index_at_long_wavelengths": 2.23, "electronic_permittivity": 4.96, "refractive_index_at_589_nm": 2.08, "refractive_index_at_589_nm_by_polarisation": {"at 18° from c": 1.82, "at 48° from a": 2.12, "along b": 2.28}, "birefringence_at_long_wavelengths": 0.293, "birefringence_at_589_nm": 0.466, "abbe_number": null, "onset_of_direct_absorption_at_1_per_μm_eV": 1.45, "onset_above_band_gap_eV": 0.01, "onset_of_direct_absorption_at_10_per_μm_eV": 1.72, "direct_absorption_at_589_nm_per_μm": 0, "efficiency_of_an_ideal_solar_cell_0.5_μm_thick_by_direct_absorption_percent": 22.9}, "structure": {"cell": {"a": 13.608, "b": 7.012, "c": 9.464, "beta": 119.99}, "sites": [["Nb", "4a", 0, 0.2431, 0], ["Te", "4a", 0.0829, 0.2352, 0.4608], ["Te", "4a", 0.2306, 0.4872, 0.8189], ["Te", "4a", 0.3494, 0.0936, 0.0964], ["O", "4a", 0.0056, 0.1853, 0.1881], ["O", "4a", 0.0912, 0.0311, 0.9801], ["O", "4a", 0.1386, 0.3992, 0.0999], ["O", "4a", 0.1999, 0.2432, 0.7016], ["O", "4a", 0.2129, 0.2735, 0.4369], ["O", "4a", 0.3505, 0.3408, 0.0142], ["O", "4a", 0.3579, 0.3973, 0.33], ["O", "4a", 0.4026, 0.0246, 0.4691], ["O", "4a", 0.4912, 0.1243, 0.2821]], "relaxed_in": "r²SCAN", "starting_structure": "a calculated one from the Alexandria database"}, "ground_state": {"method": "r²SCAN", "program": "dft", "energy_above_hull_meV_per_atom": 99, "magnetic_order": "antiferromagnetic"}, "notes_on_the_results": {"notes": ["Every transition is moved up by 0.76 eV, which makes the least direct gap 1.43 eV, as in HSE06. That is also its band gap.", "The transition across r²SCAN's least direct gap, at the zone-boundary point k = (0.5, 0.5, −0.5), is weak: its Kane energy 2|p|²/m is 0.07 eV, as a mean over polarisations. No transition at that point up to 3.0 eV higher has a mean Kane energy of 1 eV.", "Some polarisation reaches 1 per μm at 1.43 eV, and at 1.63 eV all of them do, a spread of 0.19 eV. The first polarisation lies along c and the last along b, 90° apart.", "Up to 8 eV, the mean ε₂, smoothed by 0.1 eV, has peaks of 2.2 at 1.8 eV, 1.9 at 4.2 eV and 5.9 at 6.7 eV.", "The mean index rises by 0.5037 from 656 to 486 nm, for an Abbe number of 2.2, which doesn't count, since the crystal absorbs at or near those wavelengths.", "Sunlight (AM1.5G) offers 31.5 mA/cm² above the band gap of 1.43 eV, of which a film 500 nm thick on a mirror, with no reflection at its front, absorbs 22.1. With only the radiative loss of a perfect absorber with that gap, a film's efficiency would be 22.9%. That is as uncertain as the absorption near the edge.", "The shift exceeds the gap that it corrects, so the strength of the absorption near the edge is uncertain. Where that absorption is strong, the index is uncertain too, even at long wavelengths. In a magnet one shift for all transitions is crude, and those within an ion's own shell, which colour many such crystals, are missing. If p, d or f levels of Te form a band edge, spin–orbit coupling mixes them, which can brighten a weak or forbidden transition, though not one that parity forbids, and can shrink the spread between polarisations.", "The remaining notes are on the crystal's structure and ground state.", "Where a spin is spread over several atoms, as here, the gap in r²SCAN was typically about half of HSE06's in our tests.", "By the formula's charges, its Te has a partly filled s shell, so in the real crystal those ions may split into two valences, and have no moments. In our tests the lowest forms of BaBiO₃, SrBiO₃ and BiO₂ had two Bi sites and no moments."]}, "run_times": {"this_property": ["HSE06 single point with band energies (26 atoms, 3×3×3 k-mesh, bands at 5 k-points, spin-polarised): 91 s on 16 vCPUs (AMD EPYC).", "r²SCAN single point with independent-particle optics (26 atoms, 108 k-points, 207 bands, k·p interpolation between the k-points, spin-polarised): 3.9 min on 16 vCPUs (AMD EPYC).", "r²SCAN single point with independent-particle optics (26 atoms, 108 k-points, 1 k-point for the optics, 44 empty bands, spin-polarised): 2.1 min on 16 vCPUs (AMD EPYC).", "Together these used 2.0 vCPU-hours."]}}